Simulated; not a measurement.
{"formula": "CrNbSe5", "space_group": "P2_1/m", "property": "plasma frequency and Fermi velocity", "method": {"name": "r²SCAN+rVV10", "program": "The DFT code and BoltzTraP2 26.3.1", "known_error": "In our tests on 28 metals, its plasma frequencies missed the measured ones by 13% in the median and were mostly too high, most of all in the magnets Fe and FeSn, at 1.7 and 2.6 times the measured."}, "notes": ["BoltzTraP2 interpolated the bands from 1420 irreducible k-points. The sums over the Fermi surface are at 300 K, without spin–orbit coupling. The plasma frequency is Drude's, unscreened. All electrons are taken to have one mean free path λ, which isn't calculated. Correlations that make electrons heavier are left out.", "These are the figures of the magnetic order that is given, and can change much with that order.", "The remaining notes are on the crystal's structure and ground state.", "Without a U, r²SCAN+rVV10 can turn an insulating sulfide or selenide with moments into a metal, as r²SCAN did GaV₄S₈ in our tests, though most such metals had no gap in HSE06 either.", "r²SCAN+rVV10 can give a metal moments that are too large, or that the real one lacks, and can choose the wrong order."], "caution": "Some of these results are doubtful; see the notes after them.", "structure": {"cell": {"a": 9.153, "b": 3.539, "c": 10.469, "beta": 116.8}, "sites": [["Cr", "2e", 0.0736, 0.25, 0.3949], ["Nb", "2e", 0.7645, 0.25, 0.8619], ["Se", "2e", 0.019, 0.25, 0.1347], ["Se", "2e", 0.1393, 0.25, 0.6513], ["Se", "2e", 0.3356, 0.25, 0.0041], ["Se", "2e", 0.4757, 0.25, 0.2579], ["Se", "2e", 0.7201, 0.25, 0.5856]], "relaxed_in": "r²SCAN+rVV10", "starting_structure": "a calculated one from the Materials Project"}, "values": {"plasma_frequency_eV": 1.43, "rms_fermi_velocity_1e5_m_per_s": 2.63, "resistivity_times_mean_free_path_1e-16_ohm_m2": 69.4, "lowest_plasma_frequency_eV": 0.77, "highest_plasma_frequency_eV": 2.09, "resistivity_times_mean_free_path_along_best_axis_1e-16_ohm_m2": 35.2, "resistivity_times_mean_free_path_along_worst_axis_1e-16_ohm_m2": 186, "spin_polarisation_of_current_percent": 23}, "ground_state": {"method": "r²SCAN+rVV10", "program": "dft", "energy_above_hull_meV_per_atom": 0, "magnetic_order": "ferromagnetic", "kind_of_order_is_decided_in_this_method": false}, "notes_on_the_results": {"notes": ["The plasma frequency is 2.09 eV along b, 1.08 at 5° from a and 0.77 at 5° from the normal to the ab plane, with a root mean square of 1.43.", "The resistivity times λ is 35.2 × 10⁻¹⁶ Ω m² along b, 106 at 7° from a and 186 at 7° from the normal to the ab plane, with a harmonic mean of 69.4.", "The mean plasma frequency is 1.12 eV for the majority spin and 0.89 eV for the minority spin, which add in squares. In these sums the two spins have 0.16 and 0.09 states per eV and atom, with root-mean-square velocities of 2.58 and 2.73 × 10⁵ m/s. With one relaxation time, the current's spin polarisation is 23%, in favour of the majority spin.", "In this method it has few carriers, whose number rests on a slight overlap of the bands, so these figures are only rough.", "The remaining notes are on the crystal's structure and ground state.", "The magnetic order is undecided, since the lowest states are too close to rank with confidence."]}, "run_times": {"this_property": ["r²SCAN+rVV10 single point with band energies, 9 runs (14 atoms, 384 k-points, spin-polarised): from 54 s (bands at 78 k-points) to 3.9 min (bands at 473 k-points) on 16 vCPUs, summing to 16 min.", "BoltzTraP2, band interpolation and Boltzmann transport, 4 runs (14 atoms): from 3 s (11 bands, 78 irreducible k-points) to 11 s (11 bands, 1,420 irreducible k-points) on 4 vCPUs (AMD EPYC), summing to 21 s.", "Together these used 4.2 vCPU-hours."]}}